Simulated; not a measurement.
{"material": "amorphous C₇₂Si₂₀H₈ at 2.715 g/cm³", "family": "covalent amorphous films", "design": {"base": "C", "second": "Si", "second_percent": 20, "third": "H", "third_percent": 8, "fourth": null, "fourth_percent": 0, "packing": 96}, "nominal_atomic_percent": {"C": 72.0, "H": 8.0, "Si": 20.0}, "method": "One cell of this glass, which learned potentials quenched from the melt and DFT then relaxed. One cell's values scatter about the glass's. Springs hindered gas molecules from forming while it was hot, and where there is Si they also hinder any O from bonding to C or H. The density is an input. So fast a quench leaves far more dangling bonds than a real film has, and the composition may really crystallise or unmix. VASP then calculated the cells in r²SCAN+rVV10 at one k-point, without spin. A cell counts as relaxed if no force is over 0.15 eV/Å. A learned potential proposes how the ions follow a strain or a field, and directions in which it slides are pinned. That can leave one cell's modulus a fifth too high. The moduli are Voigt's averages, an upper bound. Neighbours are counted within 0.4 Å of the sum of their covalent radii but not across four-membered rings, and their means are over the atoms other than hydrogen. The mean bond length averages each kind of bond's median, and leaves out bonds to hydrogen. The formation energy is from the elements' crystals and molecules, whose runs had their own cutoff and k-meshes, with no correction. The electrons' responses are plain r²SCAN's. The spectrum is of independent electrons on a finer mesh, with the empty bands raised by HSE06's shift. The index is at 633 nm, from ε∞ in a finite field, with that spectrum's dispersion. A defect's absorption can pull a cell's index below √ε∞.", "check_against_measurements": {"summary": "Against measurements on deposited films, at their measured densities, this method's mean error, and its root-mean-square error in a change, were: Young's modulus 15% high and 31% (9 cases, and 4 with no value); index 31% high and 76% (10 cases, and 7 with no value); dielectric constant κ 4% low and 23% (13 cases, and 1 with no value). Over amorphous materials of all sorts, they were 1% high and 2% for 50 bond lengths, and 1% high and 13% for 53 coordination numbers. The index did no better than predicting no change. No formation energy or thermal conductivity was compared.", "properties": {"Young's modulus": {"bar": "missed, with an error in a change of 31%, against a bar of 22% and 143% for predicting no change", "least_change_taken_as_resolved": "37%"}, "dielectric constant κ": {"bar": "missed, with an error in a change of 23%, against a bar of 15% and 40% for predicting no change", "least_change_taken_as_resolved": "27%"}, "mean bond length": {"bar": "missed, with an error in a change of 2.7% among films, against a bar of 2% and 22% for predicting no change", "least_change_taken_as_resolved": "4%"}, "mean coordination number": {"bar": "missed, with an error in a change of 13% (15% among films), against a bar of 10% and 69% for predicting no change", "least_change_taken_as_resolved": "17%"}}, "failed": {"refractive index": "an error in a change of 76%, against a bar of 3.5% and 18% for predicting no change"}}, "atoms_in_the_cell": {"C": 78, "H": 10, "Si": 21}, "density_g_per_cm3": 2.715, "youngs_modulus_gpa": 297.652, "mean_coordination": 3.677, "mean_bond_length_angstrom": 1.715, "formation_energy_ev_per_atom": 0.498, "pressure_gpa": 2.09, "bulk_modulus_gpa": 183.079, "shear_modulus_gpa": 121.092, "hse06_gap_between_levels_at_gamma_ev": 0.627, "failures": ["It gave no response to a field. The electrons didn't reach self-consistency."], "structure_from_the_learned_potential": {"cubic_cell_side_angstrom": 9.795, "positions_angstrom": {"C": [[7.21, 9.163, 5.632], [9.468, 5.715, 1.519], [0.2, 8.093, 7.169], [4.432, 9.539, 8.139], [1.146, 4.36, 9.125], [4.87, 8.68, 4.883], [4.559, 6.44, 3.581], [9.585, 9.196, 6.34], [5.178, 5.754, 2.33], [7.192, 6.055, 8.193], [7.29, 5.145, 7.056], [4.465, 1.512, 3.105], [5.269, 6.822, 6.996], [0.629, 6.847, 0.939], [6.474, 2.916, 0.204], [5.073, 9.707, 0.612], [6.299, 8.047, 9.002], [9.474, 9.259, 9.293], [7.397, 6.697, 2.803], [9.568, 5.265, 3.689], [5.41, 9.123, 9.137], [5.213, 2.731, 1.035], [6.012, 0.331, 1.633], [0.906, 5.729, 8.561], [4.423, 1.067, 7.461], [8.187, 9.689, 6.53], [9.556, 9.176, 0.921], [9.161, 3.335, 2.244], [4.761, 2.275, 8.495], [7.039, 9.326, 2.067], [1.012, 7.972, 4.25], [0.987, 5.554, 4.555], [6.819, 2.423, 2.868], [7.698, 8.341, 4.589], [0.85, 6.844, 5.152], [9.353, 1.921, 9.443], [2.343, 5.354, 3.96], [5.407, 7.568, 4.15], [2.032, 1.34, 7.697], [8.102, 0.875, 7.564], [5.659, 1.727, 2.218], [3.09, 1.015, 6.708], [8.455, 5.159, 0.459], [9.003, 0.762, 8.75], [2.822, 8.738, 2.475], [7.9, 1.566, 3.531], [6.249, 7.104, 7.913], [7.067, 7.386, 0.257], [9.668, 7.819, 3.048], [5.849, 9.502, 5.561], [4.255, 5.165, 9.582], [7.651, 6.139, 9.506], [0.102, 8.086, 8.572], [3.033, 6.599, 3.445], [7.084, 1.997, 7.494], [6.821, 7.475, 3.968], [0.589, 6.911, 9.266], [4.157, 2.132, 0.1], [1.775, 2.103, 2.217], [1.324, 0.601, 5.01], [8.219, 0.182, 2.848], [0.157, 8.059, 1.61], [8.928, 6.444, 2.876], [9.157, 0.441, 1.773], [7.006, 7.832, 1.677], [2.544, 8.089, 3.867], [0.794, 5.733, 7.197], [8.87, 8.902, 3.832], [9.113, 2.545, 3.593], [0.301, 9.214, 4.849], [6.608, 5.333, 2.618], [0.232, 4.545, 2.378], [0.632, 6.94, 6.507], [6.258, 2.4, 8.736], [3.806, 0.722, 0.526], [3.408, 8.927, 4.889], [3.725, 6.617, 0.112], [2.721, 0.207, 5.543]], "H": [[2.044, 8.703, 9.457], [4.408, 7.472, 6.898], [1.608, 4.368, 0.316], [3.928, 8.643, 2.468], [4.649, 5.688, 4.405], [3.485, 7.203, 9.023], [5.356, 5.271, 9.48], [7.73, 5.774, 6.254], [7.626, 1.334, 4.568], [3.207, 2.686, 0.153]], "Si": [[4.25, 4.344, 1.47], [5.72, 1.403, 6.241], [2.014, 3.251, 7.851], [2.5, 7.071, 1.543], [2.128, 4.002, 2.445], [8.2, 3.548, 7.051], [0.165, 1.947, 1.352], [1.129, 2.109, 3.979], [0.456, 1.176, 6.694], [9.2, 3.739, 9.103], [3.051, 0.804, 2.199], [8.626, 3.932, 4.719], [5.54, 5.098, 6.319], [2.785, 0.033, 8.93], [5.256, 7.174, 1.079], [2.766, 3.791, 4.949], [4.148, 4.077, 7.965], [7.48, 3.818, 1.561], [6.429, 4.051, 4.038], [0.796, 4.228, 6.151], [4.668, 2.587, 4.52]]}}, "structure_relaxed_by_dft": {"cubic_cell_side_angstrom": 9.795, "positions_angstrom": {"C": [[7.158, 9.133, 5.67], [9.464, 5.753, 1.517], [0.159, 8.104, 7.19], [4.497, 9.545, 8.047], [1.177, 4.361, 9.101], [4.818, 8.655, 4.903], [4.534, 6.429, 3.589], [9.55, 9.227, 6.376], [5.157, 5.813, 2.321], [7.225, 6.015, 8.18], [7.345, 5.037, 7.082], [4.489, 1.446, 3.123], [5.316, 6.78, 6.941], [0.629, 6.858, 0.971], [6.438, 2.942, 0.223], [5.08, 9.643, 0.608], [6.327, 8.039, 8.951], [9.484, 9.259, 9.306], [7.382, 6.729, 2.78], [9.56, 5.3, 3.679], [5.454, 9.136, 9.073], [5.175, 2.735, 1.049], [6.03, 0.355, 1.611], [0.958, 5.756, 8.59], [4.417, 1.155, 7.466], [8.112, 9.655, 6.598], [9.567, 9.199, 0.938], [9.174, 3.353, 2.254], [4.717, 2.292, 8.507], [7.043, 9.355, 2.059], [0.972, 7.97, 4.26], [0.971, 5.532, 4.603], [6.802, 2.449, 2.876], [7.66, 8.37, 4.591], [0.836, 6.862, 5.165], [9.324, 1.919, 9.472], [2.357, 5.279, 4.008], [5.372, 7.563, 4.142], [2.033, 1.37, 7.667], [7.98, 0.764, 7.675], [5.636, 1.749, 2.188], [3.102, 1.033, 6.676], [8.469, 5.168, 0.457], [9.001, 0.736, 8.751], [2.772, 8.713, 2.482], [7.884, 1.587, 3.546], [6.289, 7.073, 7.862], [7.121, 7.41, 0.214], [9.636, 7.838, 3.062], [5.772, 9.429, 5.661], [4.303, 5.201, 9.554], [7.67, 6.135, 9.492], [0.089, 8.085, 8.592], [3.007, 6.563, 3.46], [7.056, 1.932, 7.572], [6.784, 7.498, 3.951], [0.604, 6.918, 9.285], [4.123, 2.115, 0.115], [1.812, 2.153, 2.218], [1.296, 0.602, 5.033], [8.214, 0.202, 2.858], [0.136, 8.075, 1.631], [8.911, 6.469, 2.866], [9.179, 0.464, 1.79], [7.043, 7.845, 1.626], [2.512, 8.066, 3.867], [0.884, 5.786, 7.219], [8.849, 8.929, 3.856], [9.121, 2.551, 3.61], [0.265, 9.223, 4.876], [6.595, 5.372, 2.605], [0.224, 4.585, 2.378], [0.627, 6.975, 6.524], [6.224, 2.397, 8.766], [3.794, 0.674, 0.527], [3.37, 8.898, 4.896], [3.747, 6.646, 0.083], [2.702, 0.183, 5.545]], "H": [[2.051, 8.665, 9.163], [4.448, 7.421, 6.83], [1.683, 4.31, 0.277], [3.891, 8.631, 2.474], [4.627, 5.655, 4.384], [3.448, 7.213, 8.996], [5.405, 5.304, 9.471], [7.8, 5.639, 6.263], [7.602, 1.351, 4.584], [3.161, 2.646, 0.193]], "Si": [[4.261, 4.394, 1.445], [5.748, 1.378, 6.266], [2.058, 3.287, 7.789], [2.49, 7.022, 1.548], [2.121, 4.056, 2.406], [8.309, 3.379, 7.032], [0.191, 1.977, 1.346], [1.141, 2.078, 3.975], [0.407, 1.192, 6.758], [9.215, 3.749, 9.12], [3.043, 0.778, 2.202], [8.626, 3.966, 4.696], [5.609, 5.029, 6.316], [2.83, 0.05, 8.854], [5.177, 7.337, 1.103], [2.791, 3.666, 4.944], [4.17, 4.094, 7.975], [7.477, 3.865, 1.567], [6.424, 4.121, 4.063], [0.766, 4.353, 6.144], [4.747, 2.518, 4.526]]}}, "run_times": ["melt and quenches on learned NEPs in LAMMPS, and an anneal on PET-MAD-S 1.6, 6 runs (104 to 109 atoms): 7,517 to 8,070 s each on 4 vCPUs (AMD EPYC).", "r²SCAN+rVV10 relaxation in VASP, 3 runs (104 to 109 atoms): 225 to 313 s each on 16 vCPUs (AMD EPYC, Intel Xeon).", "a step, with no result, 2 runs: 3,217 to 3,551 s each on 16 vCPUs (AMD EPYC).", "r²SCAN+rVV10 elastic constants in VASP, 3 runs (104 to 109 atoms): 398 to 641 s each on 16 vCPUs (Intel Xeon).", "HSE06 levels in VASP, 2 runs (104 to 109 atoms): 66 to 72 s each on 16 vCPUs (AMD EPYC).", "r²SCAN optical spectrum in VASP, 2 runs (104 to 109 atoms): 219 to 400 s each on 16 vCPUs (AMD EPYC, Intel Xeon)."]}